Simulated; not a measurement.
{"formula": "Ti2NbAuC", "space_group": "P4/mmm", "property": "plasma frequency and Fermi velocity", "method": {"name": "r²SCAN", "program": "The DFT code and BoltzTraP2 26.3.1", "known_error": "In our tests on 28 metals, its plasma frequencies missed the measured ones by 13% in the median and were mostly too high, most of all in the magnets Fe and FeSn, at 1.7 and 2.6 times the measured."}, "notes": ["BoltzTraP2 interpolated the bands from 252 irreducible k-points. The sums over the Fermi surface are at 300 K, without spin–orbit coupling. The plasma frequency is Drude's, unscreened. All electrons are taken to have one mean free path λ, which isn't calculated. Correlations that make electrons heavier are left out.", "These are the figures of the magnetic order that is given, and can change much with that order."], "caution": "The crystal's structure or ground state is in some doubt; see the notes after the results.", "values": {"plasma_frequency_eV": 2.81, "rms_fermi_velocity_1e5_m_per_s": 2.33, "resistivity_times_mean_free_path_1e-16_ohm_m2": 17.7, "lowest_plasma_frequency_eV": 2.56, "highest_plasma_frequency_eV": 3.25, "resistivity_times_mean_free_path_along_best_axis_1e-16_ohm_m2": 15.4, "resistivity_times_mean_free_path_along_worst_axis_1e-16_ohm_m2": 19.1, "spin_polarisation_of_current_percent": -16}, "structure": {"cell": {"a": 4.184, "c": 4.262}, "sites": [["Ti", "2e", 0, 0.5, 0.5], ["Nb", "1a", 0, 0, 0], ["Au", "1c", 0.5, 0.5, 0], ["C", "1b", 0, 0, 0.5]], "relaxed_in": "r²SCAN", "starting_structure": "a calculated one from the Alexandria database"}, "ground_state": {"method": "r²SCAN", "program": "dft", "energy_above_hull_meV_per_atom": 75, "magnetic_order": "ferromagnetic"}, "notes_on_the_results": {"notes": ["The plasma frequency is 2.56 eV in the ab plane and 3.25 along c, with a root mean square of 2.81.", "The resistivity times λ is 19.1 × 10⁻¹⁶ Ω m² in the ab plane and 15.4 along c, with a harmonic mean of 17.7.", "The mean plasma frequency is 1.82 eV for the majority spin and 2.14 eV for the minority spin, which add in squares. In these sums the two spins have 0.68 and 0.15 states per eV and atom, with root-mean-square velocities of 1.67 and 4.17 × 10⁵ m/s. With one relaxation time, the current's spin polarisation is 16%, in favour of the minority spin.", "The remaining notes are on the crystal's structure and ground state.", "DFT often gives a metal weak moments that the real one lacks, so this one's may not be real."]}, "run_times": {"this_property": ["r²SCAN single point with band energies (5 atoms, 1,134 k-points, bands at 105 k-points, spin-polarised): 13 s on 4 vCPUs (AMD EPYC).", "r²SCAN single point with band energies, 2 runs (5 atoms, 1,134 k-points, spin-polarised): 8 s (bands at 252 k-points) and 11 s (bands at 320 k-points) on 16 vCPUs.", "BoltzTraP2, band interpolation and Boltzmann transport, 2 runs (5 atoms, 11 bands): 5 s (105 irreducible k-points) and 6 s (252 irreducible k-points) on 4 vCPUs (Intel Xeon).", "Together these used 6.7 vCPU-minutes."]}}